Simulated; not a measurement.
{"formula": "SiO2", "space_group": "P2_12_12_1", "property": "band gap", "method": {"name": "HSE06, without phonons or spin–orbit coupling, but for the values that name the coupling", "program": "dft"}, "notes": ["The remaining notes are on the crystal's structure and ground state.", "A real form can lie above another if it is made at high pressure or temperature. DFT can also misrank two forms, as r²SCAN puts rutile above anatase, and hcp Co above bcc."], "caution": "The crystal's structure or ground state is in some doubt; see the notes after the results.", "structure": {"cell": {"a": 4.929, "b": 8.3, "c": 26.396}, "sites": [["Si", "4a", 0.0096, 0.1856, 0.028], ["Si", "4a", -0.0101, 0.7972, 0.3606], ["Si", "4a", -0.0111, 0.8315, 0.6956], ["Si", "4a", 0.1523, 0.6715, 0.1379], ["Si", "4a", 0.1522, 0.7059, 0.806], ["Si", "4a", 0.1512, 0.8111, 0.0281], ["O", "4a", 0.1185, 0.5138, 0.8044], ["O", "4a", 0.0719, 0.7395, 0.0828], ["O", "4a", 0.1182, 0.4793, 0.1385], ["O", "4a", 0.1163, 0.0033, 0.0287], ["O", "4a", 0.0865, 0.7411, 0.4162], ["O", "4a", 0.0375, 0.2313, 0.515], ["O", "4a", 0.0789, 0.7804, 0.7516], ["O", "4a", 0.0363, 0.2527, 0.3192], ["O", "4a", 0.0364, 0.2842, 0.6505], ["O", "4a", 0.2463, 0.8192, 0.6579], ["O", "4a", 0.2467, 0.786, 0.3228], ["O", "4a", 0.2473, 0.6975, 0.5097]], "relaxed_in": "r²SCAN", "starting_structure": "a measured one from the Crystallography Open Database"}, "values": {"band_gap_eV": 7.5, "gap_type": "direct", "valence_top_at": "Γ", "conduction_bottom_at": "Γ", "least_direct_gap_eV": 7.5, "band_gap_with_spin_orbit_eV": 7.5}, "measured": ["Measured on SiO2 (amorphous, fused silica): band gap 9.0 eV (298 K).", "Measured on SiO2 (amorphous, fused silica): band gap 8.9 eV.", "Measured on SiO2 (amorphous): band gap 8.9 eV (approximate).", "Measured on SiO2 (P42/mnm): optical gap 8.75 eV (single crystal, 290 K, optical absorption threshold)."], "ground_state": {"method": "r²SCAN", "program": "dft", "energy_above_hull_meV_per_atom": 10, "band_gap_eV": 6.34, "magnetic_order": "none"}, "notes_on_the_results": {"notes": ["Spin–orbit coupling doesn't change the gap in r²SCAN on this structure, and so is taken not to change HSE06's.", "The remaining notes are on the crystal's structure and ground state.", "The crystal lies 10 meV per atom above another structure of this formula, a measured one (COD 9005017) in space group P3_221."], "on_the_method": {"known_error": "In our tests on 19 crystals other than halides to which it gave over 6 eV, HSE06 missed the measured gap, mostly an edge of absorption, by 0.65 eV on average, and was usually too narrow."}}, "run_times": {"this_property": ["HSE06 single point with band energies (72 atoms, 6 k-points, bands at 7 k-points): 87 s on 32 vCPUs (AMD EPYC).", "r²SCAN+SOC single point with band energies (72 atoms, 15 k-points, with a search for the band edges over many further k-points): 11 min on 16 vCPUs (AMD EPYC).", "Together these used 3.8 vCPU-hours.", "Of these, the runs added for a study of the band edges with spin–orbit coupling (methods run: r²SCAN+SOC) used 3.0 vCPU-hours.", "A calculation may also rest on runs that weren't added for it."]}}